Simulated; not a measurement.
{"formula": "Ti3Ni2Ir2", "space_group": "C2/m", "property": "orbital make-up of the electronic states", "method": {"name": "r²SCAN, with Löwdin's projections of the states", "program": "our DFT code", "known_error": "In our tests on 61 crystals, our DFT code and VASP agreed within 0.05 eV on a centre and 1 point on a share nine times in ten, but another choice of orbitals often changes a share by 10 to 60% of itself, and typically moves a centre by 0.1 eV, or by 0.3 for an early metal's d and 0.7 for a metal's p."}, "notes": ["Our DFT code projects the states on free atoms' orbitals, made orthogonal by Löwdin's method, and our own script averages over energy, so counts and shares are approximate.", "A shell's centre is the mean energy of the middle 80% of its filled states, over all its element's atoms, and its marks are the means around their 10% and 90% points. Its count includes its share of the bonds, so a formally empty shell has one too.", "Energies are from the Fermi level, and states are counted down to −12 eV, or −17 for Ti 3d. A shell may have gaps between its marks, so its centre is a mean and needn't be a level. Weight in a distant band can pull a mark far out, and the centre too.", "Densities of states are of both spins, and are converged to about 5%, except beside narrow peaks and in dips. Those at the Fermi level are averaged over about 0.1 eV, so beside a steep edge they take in its tail.", "The rest of the states lies in shells that aren't named, such as most elements' outer s, or in no orbital, as between the atoms. Most metals' empty p shells aren't projected on, so their neighbours' counts and shares take in part of that weight.", "These states are calculated without spin–orbit coupling, which would split Ir 5d."], "values": {"filled_shells": {"Ti 3d": {"electrons_per_atom": 2.9, "centre_eV": -2.67, "lower_mark_eV": -5.2, "upper_mark_eV": -0.5}, "Ni 3d": {"electrons_per_atom": 8.8, "centre_eV": -2.14, "lower_mark_eV": -3.7, "upper_mark_eV": -1.0}, "Ir 5d": {"electrons_per_atom": 8.0, "centre_eV": -3.72, "lower_mark_eV": -5.3, "upper_mark_eV": -1.5}}, "states_at_the_fermi_level_per_eV_per_atom": 0.68, "mean_states_per_eV_per_atom_in_ranges_from_the_fermi_level": {"−1.5 to 0 eV": 0.93, "−0.3 to 0 eV": 0.53, "0 to 0.3 eV": 0.95, "0 to 1.5 eV": 1.03}, "shares_at_the_fermi_level_percent": {"Ti 3d": 56, "Ni 3d": 18, "Ir 5d": 13, "the rest": 14}, "states_at_the_fermi_level_per_eV_per_atom_of_its_element": {"Ti 3d": 0.88, "Ni 3d": 0.43, "Ir 5d": 0.3}}, "structure": {"cell": {"a": 8.095, "b": 3.91, "c": 6.201, "beta": 101.11}, "sites": [["Ti", "2a", 0, 0, 0], ["Ti", "4i", 0.4012, 0, 0.3006], ["Ni", "4i", 0.1375, 0, 0.4335], ["Ir", "4i", 0.3021, 0, 0.8555]], "relaxed_in": "r²SCAN", "starting_structure": "a calculated one from the Alexandria database"}, "ground_state": {"method": "r²SCAN", "program": "our DFT code", "energy_above_hull_meV_per_atom": 106, "magnetic_order": "none"}, "notes_on_the_results": {"notes": ["Within 1.5 eV of the Fermi level the density of states, per eV and atom and averaged over about 0.1 eV, is highest (1.70) at −1.30 eV. Within 1.5 eV of the Fermi level it is lowest (0.48) at −0.20 eV."]}, "run_times": {"this_property": ["Our DFT code, r²SCAN single point with density of states (7 atoms, 600 k-points, 3,971-point k-mesh for the density of states): 68 s on 16 vCPUs (Intel Xeon)."]}}